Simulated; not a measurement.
{"formula": "Na2NpTiO6", "space_group": "P4mm", "property": "refractive index and optical absorption", "method": {"name": "r²SCAN by independent particles, moved to HSE06's gap, without excitons, local fields, phonons or spin–orbit coupling", "program": "dft", "known_error": "We have no test on magnets, and in our tests on 54 other crystals with direct gaps over 1.2 eV, it missed the refractive index measured below the gap by 3% on average."}, "notes": ["In a magnet one shift for all transitions is crude, and those within an ion's own shell, which colour many such crystals, are missing. With Np, spin–orbit coupling could lower the edge by anything from almost nothing to about 1.2 eV, and no value from this spectrum is corrected for that. If p, d or f levels of Np form a band edge, spin–orbit coupling mixes them, which can brighten a weak or forbidden transition, though not one that parity forbids. r²SCAN misplaces the f levels of Np, so the transitions from or to them are unreliable.", "Spin–orbit coupling, which is left out, splits a partly filled f shell, and may change the gap and this spectrum markedly.", "The onsets share the error of HSE06's gap. We have no test on such magnets, and in our tests on four magnetic dioxides of actinides HSE06 missed the measured gap by 0.3 eV on average.", "The remaining notes are on the crystal's structure and ground state.", "A partly filled 5f shell has several states in r²SCAN, and a calculation can end in one that is up to 0.1 eV per atom above the lowest, with another gap and another ranking of the magnetic orders.", "The ground state's moments on neptunium are the spins alone, without the orbital moments that spin–orbit coupling brings. The real moments on neptunium, and their order, may be quite different, or they may vanish.", "r²SCAN puts the filled 5f levels of neptunium too high and the empty ones too low, so the real gap may be much wider than r²SCAN's, as it was by 1.5 to 2 eV in our tests of three dioxides.", "With spin–orbit coupling a gap in r²SCAN is usually too narrow, so it needn't be nearer the real one than the gap without.", "r²SCAN can choose the wrong magnetic order, or give one to a crystal that really has none."], "structure": {"cell": {"a": 5.584, "c": 4.222}, "sites": [["Na", "2c", 0.5, 0, 0], ["Np", "1a", 0, 0, 0.4243], ["Ti", "1b", 0.5, 0.5, 0.4894], ["O", "1a", 0, 0, 0.9211], ["O", "1b", 0.5, 0.5, 0.8959], ["O", "4d", 0.2545, 0.2545, 0.4051]], "relaxed_in": "r²SCAN", "starting_structure": "a calculated one from the Alexandria database"}, "values": {"refractive_index_at_long_wavelengths": 2.09, "electronic_permittivity": 4.36, "refractive_index_at_589_nm": 2.16, "birefringence_at_long_wavelengths": 0.002, "birefringence_at_589_nm": 0.001, "abbe_number": 20, "onset_of_direct_absorption_at_1_per_μm_eV": 4.09, "onset_above_band_gap_eV": 0.63, "onset_of_direct_absorption_at_10_per_μm_eV": 4.2, "direct_absorption_at_589_nm_per_μm": 0, "efficiency_of_an_ideal_solar_cell_0.5_μm_thick_by_direct_absorption_percent": 0.1}, "ground_state": {"method": "r²SCAN", "program": "dft", "energy_above_hull_meV_per_atom": 69, "magnetic_order": "antiferromagnetic"}, "notes_on_the_results": {"notes": ["Every transition is moved up by 1.63 eV, which makes the least direct gap 3.47 eV, as in HSE06. That is also its band gap, to within 0.02 eV.", "The transition across r²SCAN's least direct gap is forbidden or nearly so: its Kane energy 2|p|²/m is under 0.01 eV. No transition at that point up to 3.0 eV higher has a mean Kane energy of 1 eV.", "Direct absorption that is under 1 per μm, but can still matter in a thick piece, begins at the least direct gap of 3.47 eV.", "The polarisations' onsets lie close together: their spread, from where one reaches 1 per μm to where all do, is 0.08 eV.", "Up to 10 eV, the mean ε₂, smoothed by 0.1 eV, has peaks of 4.4 at 5.3 eV, 6.4 at 7.2 eV and 5.0 at 8.9 eV."]}, "run_times": {"this_property": ["HSE06 single point with band energies, 2 runs (20 atoms, 36 k-points, bands at 4 k-points, spin-polarised): 4.5 to 7.0 min each on 16 vCPUs (Intel Xeon).", "PBEsol+U single point, 2 runs (20 atoms, 8 k-points, spin-polarised): 8 to 20 s each on 4 vCPUs (Intel Xeon).", "PBEsol+U search for the lowest filling of the orbitals (20 atoms, 8 k-points, spin-polarised, light settings): 28 s on 4 vCPUs (Intel Xeon).", "r²SCAN single point with independent-particle optics, 2 runs (20 atoms, 192 k-points, spin-polarised): 1.7 min (1 k-point for the optics, 63 empty bands) and 38 min (92 empty bands, k·p interpolation between the k-points) on 16 vCPUs (Intel Xeon).", "Together these used 14 vCPU-hours."]}}